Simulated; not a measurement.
{"material": "amorphous SiO₂/largely crystalline HfO₂ with an oxide layer of 50% Gd and 50% Ge", "family": "dipole layers between amorphous silica and largely crystalline hafnia", "design": {"dopant": "Ge", "codopant": "Gd", "share": 50}, "added_cations_1e14_per_cm2": {"Gd": 3.63, "Ge": 3.63}, "method": "Learned potentials made this structure. NEP89 quenched the two films, and PET-MAD relaxed them, and then, with every mass set to 25 u, melted the middle of the stack at 5000 K, held it at 3200 K for 4.5 ps, cooled it to 1400 K in 9 ps and then to 100 K, and relaxed it. r²SCAN in VASP at 420 eV (PAW, Γ point, dipole correction) then relaxed it for up to 12 steps, towards 0.12 eV/Å. Atoms tagged 0 stayed where the potentials put them, and those tagged 2 moved as one body. A threshold shift is the vacuum step of a blank, which is the same stack with a layer of HfO₂, less this stack's. The learned potential is poor for open 4f shells, so it melted Y in place of Gd, and only the DFT relaxation tells the two apart. There Gd is trivalent, with its 4f electrons held in the core, so their levels are left out of the gap. Our DFT code has no PAW file of Eu, Gd or Yb with 4f in the core, so VASP calculated these cells. The undoped ones are our DFT code's.", "check_against_measurements": "This method missed its check: for six elements, differences between mean shifts were 0.32 V off, where 0.25 was allowed and predicting no change gives 0.44. That supports a large change's direction, and not its size. The other quantities are unchecked. Measured with Gd alone, in other stacks: about −0.35 V from a cap of unknown dose, though +0.11 V without the gate's silicon overlayer (Caraveo-Frescas et al., Applied Physics Letters, 2012). No measured shift was compared for Ge.", "limits": "There is no silicon channel, gate metal or fixed charge, and the layer was put at the interface by hand. The potentials have no explicit long-range electrostatics. PET-MAD's energies favour large dipoles more than r²SCAN's do, so it probably exaggerates differences between layers. The slab's free faces can set its gap. The melt's height is fixed by an assumed volume for each oxide, which the added thickness mostly repeats.", "note": "This is one small glass. Its step scatters from glass to glass by 0.6 to 1.2 V, depending on the layer, so only the mean of many is a prediction. A state's shares are of its weight inside VASP's PAW spheres, and another division would give other shares.", "zero_of_the_shifts": "The blank only adds HfO₂ to HfO₂, which should shift nothing, yet its vacuum step lies 0.26 ± 0.05 V from that of the stack with no layer, for an unknown cause. So the zero of these shifts is unsure by about that much, and those from the blank were mostly more negative than the measured ones.", "threshold_shift_of_all_cells_V": {"mean": -0.28, "standard_error": 0.069, "cells": 125, "mean_from_the_stack_with_no_layer": -0.024}, "r2SCAN": {"vacuum_step_hafnia_less_silica_eV": -1.547, "slab_gap_eV": 3.833, "highest_filled_state_shares": {"O": 0.95, "Si": 0.0, "Hf": 0.05, "Gd": 0.0, "Ge": 0.0}, "lowest_empty_state_shares": {"O": 0.41, "Si": 0.01, "Hf": 0.18, "Gd": 0.08, "Ge": 0.32}, "threshold_shift_V": 0.257, "largest_force_left_eV_per_angstrom": 0.109, "dopants": {"Gd": {"effective_coordination_number": 4.57, "oxygen_bond_angstrom": 2.259, "share_of_its_oxygens_on_Si": 0.53, "share_of_its_oxygens_on_Hf": 0.27}, "Ge": {"effective_coordination_number": 4.2, "oxygen_bond_angstrom": 1.782, "share_of_its_oxygens_on_Si": 0.2, "share_of_its_oxygens_on_Hf": 0.53}}, "Si_O_Si_bridges": 42, "oxygens_on_one_Si": 12, "O_O_bonds": 0}, "structure_from_the_learned_potentials": {"cell_angstrom": [10.5, 10.5, 29.0], "elements": "O Si O Si O O O Si Si Si Si O O O O O O O Si O O O O O O O O Si Si O O O Si Si Si Si O O O O O Si O Si Si O O Si O O O Si Si Si O O Si O O O O O O O O O O Si Si O O Si O O O Hf Hf O O O O Hf Hf O O Hf O O O Hf Hf O Hf O O O O O O Hf Hf Hf O Hf Hf O O O O O O O O O Hf Hf Hf O O O O Hf Hf O O O Hf O O Hf O Hf Hf O Hf O O O O Hf O O O O O O Gd O Gd O O O O Ge O Ge O Gd Gd O O O Ge O O Ge", "tags": "0001110010001000011100110010001011000011000011100001111111001111101111101221112211222212211111211122221112111111111222212222221111212121221222221111111111111111111111", "positions_angstrom": [[5.39, 8.342, 5.725], [2.246, 3.444, 5.809], [2.34, 6.485, 7.793], [4.658, 7.546, 11.615], [8.969, 5.329, 10.435], [5.847, 2.61, 14.815], [1.194, 2.421, 5.092], [0.856, 8.887, 6.308], [7.698, 4.466, 9.976], [4.861, 2.137, 6.424], [2.404, 6.354, 6.164], [0.125, 1.775, 7.417], [9.767, 10.278, 10.271], [1.341, 10.381, 5.87], [5.27, 7.155, 8.041], [6.27, 3.005, 6.436], [5.158, 4.375, 8.284], [3.142, 3.594, 9.857], [2.257, 8.847, 11.465], [4.844, 0.23, 14.371], [3.773, 2.955, 5.517], [7.704, 4.504, 8.319], [7.432, 0.499, 14.94], [4.106, 8.345, 15.46], [3.962, 6.274, 5.795], [1.108, 8.76, 7.905], [2.35, 8.197, 10.008], [6.443, 4.4, 7.288], [5.823, 9.786, 6.339], [7.312, 9.922, 5.75], [7.262, 0.467, 10.197], [1.628, 7.661, 5.569], [3.735, 9.87, 15.186], [6.732, 1.797, 10.945], [0.986, 2.712, 8.397], [5.941, 8.342, 8.896], [6.418, 5.698, 6.296], [5.719, 9.681, 7.968], [3.686, 8.738, 12.215], [5.912, 7.076, 12.555], [4.353, 1.982, 7.975], [0.433, 1.247, 5.913], [5.031, 0.62, 5.865], [8.786, 10.09, 6.303], [6.536, 5.573, 12.39], [5.209, 8.3, 10.302], [5.371, 4.487, 12.936], [1.553, 7.498, 8.807], [9.752, 8.802, 6.04], [9.444, 0.815, 5.451], [1.853, 4.984, 5.474], [0.495, 0.788, 10.737], [0.008, 5.181, 10.031], [4.721, 3.498, 14.03], [7.975, 5.423, 13.068], [1.716, 10.38, 11.436], [6.214, 1.095, 14.133], [5.38, 2.409, 10.301], [0.121, 3.906, 9.044], [8.699, 10.322, 7.918], [7.563, 8.528, 9.33], [6.501, 5.23, 10.772], [3.237, 0.067, 16.581], [0.352, 6.612, 9.376], [1.258, 1.612, 9.575], [2.088, 3.343, 7.408], [0.756, 5.032, 11.458], [8.337, 9.997, 9.448], [4.469, 3.122, 9.124], [7.834, 2.97, 10.634], [6.472, 1.44, 12.541], [5.295, 6.881, 6.439], [1.634, 4.577, 13.843], [7.714, 0.606, 23.904], [7.385, 9.356, 22.091], [6.014, 4.138, 16.921], [9.641, 9.444, 19.806], [0.091, 7.696, 20.072], [10.154, 0.611, 23.853], [4.857, 9.362, 21.895], [0.243, 7.354, 14.685], [2.289, 4.187, 18.688], [1.023, 4.106, 22.38], [2.463, 4.104, 23.906], [4.904, 7.61, 23.853], [8.859, 5.856, 23.48], [10.38, 2.069, 15.298], [7.713, 4.106, 23.908], [2.136, 2.356, 22.092], [7.794, 2.654, 19.645], [7.354, 7.122, 17.243], [1.567, 8.398, 17.318], [10.048, 5.663, 19.753], [6.31, 0.962, 20.162], [2.464, 0.605, 23.906], [3.463, 2.736, 13.381], [0.086, 0.056, 17.872], [9.144, 1.134, 19.714], [7.386, 2.357, 22.093], [3.608, 5.855, 23.481], [3.609, 9.354, 23.48], [6.273, 4.107, 22.381], [7.19, 2.827, 17.757], [5.0, 5.605, 19.812], [2.372, 10.258, 18.375], [2.136, 9.356, 22.091], [0.952, 4.232, 20.23], [3.598, 5.905, 18.383], [7.786, 9.137, 19.216], [8.668, 4.3, 20.056], [2.263, 6.365, 16.038], [4.069, 0.475, 19.263], [0.893, 5.611, 18.158], [4.215, 4.447, 15.31], [4.596, 2.321, 19.792], [1.022, 0.606, 22.38], [8.859, 2.356, 23.481], [10.154, 4.111, 23.85], [10.108, 2.363, 21.896], [1.848, 3.632, 16.525], [7.714, 7.606, 23.905], [1.023, 7.606, 22.378], [8.859, 9.356, 23.48], [2.463, 7.604, 23.904], [10.107, 9.365, 21.894], [10.107, 5.865, 21.895], [5.601, 9.323, 19.443], [4.435, 3.346, 17.993], [0.989, 0.234, 20.136], [0.146, 6.96, 16.777], [2.136, 5.854, 22.091], [3.51, 7.602, 17.235], [6.273, 7.606, 22.38], [5.684, 8.274, 17.669], [6.272, 0.605, 22.379], [6.087, 3.818, 20.266], [7.386, 5.855, 22.094], [10.154, 7.611, 23.851], [9.053, 6.436, 18.102], [3.608, 2.355, 23.482], [4.858, 2.362, 21.897], [4.903, 4.11, 23.853], [4.904, 0.607, 23.852], [4.857, 5.864, 21.896], [2.332, 9.891, 14.259], [10.345, 10.135, 14.119], [9.2, 10.465, 15.937], [6.873, 5.724, 15.958], [1.322, 1.473, 13.686], [5.797, 7.499, 20.287], [3.556, 4.075, 20.254], [3.521, 8.682, 18.954], [6.348, 5.558, 18.34], [0.024, 3.441, 16.363], [1.949, 2.059, 18.684], [0.235, 1.548, 18.957], [9.998, 2.934, 17.963], [10.086, 5.583, 13.372], [2.88, 4.432, 11.755], [0.193, 1.795, 11.966], [3.726, 6.273, 11.4], [10.071, 5.006, 15.707], [0.906, 8.784, 13.958], [8.938, 8.302, 16.443], [1.132, 8.054, 12.379], [2.46, 4.819, 15.341]]}, "structure_after_r2SCAN": {"cell_angstrom": [10.5, 10.5, 29.0], "elements": "O Si O Si O O O Si Si Si Si O O O O O O O Si O O O O O O O O Si Si O O O Si Si Si Si O O O O O Si O Si Si O O Si O O O Si Si Si O O Si O O O O O O O O O O Si Si O O Si O O O Hf Hf O O O O Hf Hf O O Hf O O O Hf Hf O Hf O O O O O O Hf Hf Hf O Hf Hf O O O O O O O O O Hf Hf Hf O O O O Hf Hf O O O Hf O O Hf O Hf Hf O Hf O O O O Hf O O O O O O Gd O Gd O O O O Ge O Ge O Gd Gd O O O Ge O O Ge", "tags": "0001110010001000011100110010001011000011000011100001111111001111101111101221112211222212211111211122221112111111111222212222221111212121221222221111111111111111111111", "positions_angstrom": [[5.39, 8.342, 5.725], [2.246, 3.444, 5.809], [2.34, 6.485, 7.793], [4.626, 7.554, 11.607], [8.955, 5.315, 10.454], [5.783, 2.56, 14.768], [1.194, 2.421, 5.092], [0.856, 8.887, 6.308], [7.675, 4.463, 9.98], [4.861, 2.137, 6.424], [2.404, 6.354, 6.164], [0.125, 1.775, 7.417], [9.736, 10.269, 10.268], [1.341, 10.381, 5.87], [5.27, 7.155, 8.041], [6.27, 3.005, 6.436], [5.158, 4.375, 8.284], [3.095, 3.589, 9.8], [2.222, 8.849, 11.46], [4.721, 0.193, 14.314], [3.773, 2.955, 5.517], [7.704, 4.504, 8.319], [7.296, 0.407, 14.889], [3.991, 8.268, 15.373], [3.962, 6.274, 5.795], [1.108, 8.76, 7.905], [2.343, 8.204, 10.002], [6.443, 4.4, 7.288], [5.823, 9.786, 6.339], [7.312, 9.922, 5.75], [7.228, 0.473, 10.155], [1.628, 7.661, 5.569], [3.629, 9.799, 15.118], [6.686, 1.786, 10.922], [0.986, 2.712, 8.397], [5.941, 8.342, 8.896], [6.418, 5.698, 6.296], [5.719, 9.681, 7.968], [3.655, 8.747, 12.205], [5.866, 7.061, 12.553], [4.353, 1.982, 7.975], [0.433, 1.247, 5.913], [5.031, 0.62, 5.865], [8.786, 10.09, 6.303], [6.449, 5.543, 12.379], [5.205, 8.305, 10.303], [5.269, 4.466, 12.902], [1.553, 7.498, 8.807], [9.752, 8.802, 6.04], [9.444, 0.815, 5.451], [1.853, 4.984, 5.474], [0.457, 0.786, 10.722], [-0.008, 5.188, 10.014], [4.653, 3.445, 13.993], [7.867, 5.326, 13.069], [1.663, 10.379, 11.441], [6.104, 1.038, 14.077], [5.333, 2.42, 10.304], [0.121, 3.906, 9.044], [8.699, 10.322, 7.918], [7.559, 8.52, 9.327], [6.464, 5.227, 10.754], [3.141, -0.024, 16.53], [0.331, 6.617, 9.352], [1.244, 1.598, 9.567], [2.088, 3.343, 7.408], [0.748, 5.045, 11.434], [8.319, 9.996, 9.441], [4.448, 3.128, 9.11], [7.789, 2.965, 10.632], [6.398, 1.4, 12.499], [5.295, 6.881, 6.439], [1.502, 4.358, 13.821], [7.54, 0.528, 23.794], [7.212, 9.278, 21.981], [5.924, 4.063, 16.874], [9.491, 9.369, 19.71], [-0.08, 7.622, 19.964], [9.981, 0.532, 23.743], [4.684, 9.284, 21.785], [0.108, 7.311, 14.618], [2.145, 4.128, 18.625], [0.85, 4.027, 22.27], [2.289, 4.026, 23.796], [4.73, 7.532, 23.743], [8.686, 5.778, 23.37], [10.236, 2.025, 15.266], [7.54, 4.027, 23.798], [1.963, 2.277, 21.982], [7.659, 2.568, 19.585], [7.23, 7.036, 17.182], [1.453, 8.318, 17.237], [9.898, 5.571, 19.659], [6.156, 0.913, 20.056], [2.29, 0.526, 23.796], [3.427, 2.657, 13.327], [0.034, 0.012, 17.802], [9.005, 1.046, 19.6], [7.212, 2.279, 21.982], [3.435, 5.777, 23.371], [3.436, 9.276, 23.37], [6.1, 4.029, 22.271], [7.133, 2.78, 17.679], [4.876, 5.52, 19.711], [2.249, 10.163, 18.29], [1.962, 9.278, 21.981], [0.802, 4.158, 20.147], [3.504, 5.806, 18.253], [7.647, 9.057, 19.123], [8.528, 4.212, 20.002], [2.137, 6.296, 15.927], [3.931, 0.366, 19.198], [0.79, 5.571, 18.102], [4.11, 4.377, 15.264], [4.43, 2.231, 19.7], [0.849, 0.528, 22.27], [8.686, 2.278, 23.371], [9.981, 4.033, 23.74], [9.935, 2.285, 21.786], [1.735, 3.554, 16.491], [7.541, 7.527, 23.795], [0.85, 7.528, 22.268], [8.685, 9.277, 23.37], [2.29, 7.526, 23.794], [9.934, 9.287, 21.784], [9.934, 5.786, 21.784], [5.44, 9.231, 19.348], [4.366, 3.254, 17.92], [0.855, 0.172, 20.088], [0.02, 6.887, 16.716], [1.962, 5.776, 21.981], [3.388, 7.513, 17.141], [6.1, 7.528, 22.27], [5.546, 8.183, 17.587], [6.099, 0.527, 22.269], [5.94, 3.727, 20.171], [7.213, 5.777, 21.984], [9.981, 7.533, 23.74], [8.919, 6.301, 18.01], [3.435, 2.277, 23.372], [4.685, 2.283, 21.787], [4.73, 4.032, 23.742], [4.731, 0.529, 23.742], [4.684, 5.786, 21.786], [2.212, 9.845, 14.225], [10.225, 10.108, 14.055], [9.08, 10.404, 15.893], [6.723, 5.669, 15.892], [1.253, 1.495, 13.672], [5.647, 7.422, 20.191], [3.429, 4.02, 20.151], [3.39, 8.586, 18.858], [6.247, 5.486, 18.278], [-0.097, 3.39, 16.329], [1.871, 1.998, 18.647], [0.141, 1.486, 18.924], [9.935, 2.901, 17.952], [9.992, 5.514, 13.315], [2.86, 4.4, 11.728], [0.124, 1.812, 11.928], [3.688, 6.286, 11.394], [9.978, 4.962, 15.667], [0.784, 8.752, 13.908], [8.841, 8.215, 16.428], [1.086, 8.033, 12.334], [2.348, 4.724, 15.292]]}, "run_times": ["melt and quench of 2 cells with the learned potential PET-MAD, 64 runs (166 atoms): 2,104 to 4,694 s each on 4 vCPUs (AMD EPYC, Intel Xeon).", "r²SCAN relaxation in VASP, 128 runs (166 atoms): 551 to 18,823 s each on 16 vCPUs (AMD EPYC, Intel Xeon).", "HSE06 single point in VASP, 4 runs (166 atoms): 1,430 to 2,333 s each on 16 vCPUs (AMD EPYC, Intel Xeon)."]}